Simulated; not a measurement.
{"formula": "Cs2Mg3NpF12", "space_group": "R-3m", "property": "Bader charges", "method": {"name": "r²SCAN+U (U = 1 eV on Np), with Bader's analysis of the density", "program": "our DFT code", "known_error": "In our tests on over 100 crystals, our DFT code's and VASP's mean charges of an element differed by 0.01 e in the median, and by about 0.3 e at most, in perchlorates, where our DFT code's match a calculation with all the electrons."}, "notes": ["Sites are numbered by element in the order of the structure's list, and are given only where an element's atoms differ by 0.05 e or more.", "A Bader charge is not an oxidation state: in a salt it's usually smaller, and in an alloy it also counts how the atoms share the space.", "Our own script averages the atoms' charges, and gives any maximum of the density on a bond between two like atoms of a non-metal or metalloid to those atoms.", "The values leave out spin–orbit coupling.", "The remaining notes are on the crystal's structure and ground state.", "The ground state's moments on neptunium are the spins alone, without the orbital moments that spin–orbit coupling brings. The real moments on neptunium, and their order, may be quite different, or they may vanish.", "With spin–orbit coupling a gap in r²SCAN+U is usually too narrow, so it needn't be nearer the real one than the gap without.", "r²SCAN+U can choose the wrong magnetic order, or give one to a crystal that really has none."], "caution": "The crystal's structure or ground state is in some doubt; see the notes after the results.", "structure": {"cell": {"a": 7.426, "c": 18.59}, "sites": [["Cs", "6c", 0, 0, 0.3985], ["Mg", "9d", 0.5, 0, 0.5], ["Np", "3a", 0, 0, 0], ["F", "18h", 0.126, 0.874, 0.1691], ["F", "18h", 0.1491, 0.8509, 0.9437]], "relaxed_in": "r²SCAN+U (U = 1 eV on Np)", "starting_structure": "a calculated one from the Alexandria database"}, "values": {"mean_charges_e": {"Cs": 0.94, "Mg": 1.79, "Np": 2.82, "F": -0.84}, "charges_of_unlike_sites_e": {"F1": -0.9, "F2": -0.78}, "mean_basin_volumes_Å3": {"Cs": 37.0, "Mg": 4.4, "Np": 16.6, "F": 15.8}}, "ground_state": {"method": "r²SCAN+U", "program": "our DFT code", "energy_above_hull_meV_per_atom": 29, "magnetic_order": "ferromagnetic", "kind_of_order_is_decided_in_this_method": false}, "notes_on_the_results": {"notes": ["The remaining notes are on the crystal's structure and ground state.", "The magnetic order is undecided, since the lowest states are too close to rank with confidence. The spins lie 7.4 Å or more apart and hardly couple, so they would be paramagnetic at all but the lowest temperatures."]}, "run_times": {"this_property": ["Our DFT code, r²SCAN+U single point with Bader charges (18 atoms, 128 k-points, spin-polarised): 9 s on 16 vCPUs (AMD EPYC)."]}}